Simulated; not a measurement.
{"formula": "BiInSn2S5", "space_group": "Cmc2_1", "property": "spin–orbit splittings at the band edges", "method": {"name": "r²SCAN with spin–orbit coupling", "program": "dft", "known_error": "In our tests on 11 semiconductors with no atom heavier than tellurium, r²SCAN's split-off energies were typically 5% under the measured ones (in Carrier and Wei, arXiv:cond-mat/0403409), while its gaps are usually too narrow, and its spin splittings have had only one test against measurement (Sakano et al., arXiv:1205.3005)."}, "notes": ["The bands, and so the gap, were made self-consistent with spin–orbit coupling, with no atom moved.", "Coordinates of k are in the reciprocal axes of the conventional cell.", "The remaining notes are on the crystal's structure and ground state.", "Without spin–orbit coupling, the gap in r²SCAN+rVV10 of a compound of Pb, Bi or Po can be far wider than the real one, as it is in PbTe and Bi₂Te₃.", "With spin–orbit coupling a gap in r²SCAN+rVV10 is usually too narrow, so it needn't be nearer the real one than the gap without."], "values": {"r²SCAN_gap_without_the_coupling_eV": 1.43, "r²SCAN_gap_with_the_coupling_eV": 1.02, "valence_top_at": "near k = (0, 0.6, 0.31)", "conduction_bottom_at": "near k = (0, 0.84, 0.11)", "valence_spin_splitting_meV": 22, "conduction_spin_splitting_meV": 100, "conduction_spin_splitting_coefficient_α_eV_Å": 1.1}, "structure": {"cell": {"a": 3.944, "b": 17.639, "c": 12.888}, "sites": [["Bi", "4a", 0, 0.2023, 0], ["In", "4a", 0, 0.4598, 0.4087], ["Sn", "4a", 0, 0.1331, 0.292], ["Sn", "4a", 0, 0.1327, 0.646], ["S", "4a", 0, 0.0361, 0.0248], ["S", "4a", 0, 0.2875, 0.6574], ["S", "4a", 0, 0.3219, 0.3503], ["S", "4a", 0, 0.3567, 0.0042], ["S", "4a", 0, 0.4682, 0.749]], "relaxed_in": "r²SCAN+rVV10", "starting_structure": "a calculated one from the Alexandria database"}, "ground_state": {"method": "r²SCAN+rVV10", "program": "dft", "energy_above_hull_meV_per_atom": 62, "magnetic_order": "none"}, "notes_on_the_results": {"notes": ["Without the coupling, neither edge is a threefold level that lies clear of the other bands, so no split-off energy is given.", "Spins at the valence edge: the band's two branches lie 22 meV apart. The edge lies 0.168 Å⁻¹ from the zone-boundary point k = (0, 1, 0.5), where time reversal makes them meet, and 143 meV higher than the band there. That is more than the splitting, so the edge has been moved by something else, and no linear coefficient describes it.", "Spins at the conduction edge: the band's two branches lie 101 meV apart. The edge lies 0.079 Å⁻¹ from the zone-boundary point k = (0, 1, 0), where time reversal makes them meet, and 34 meV lower than the band there. Near that point they part by 2αk, with a linear coefficient α of 1.12 eV Å along [0 1 0], 0.55 along [1 0 0], and next to nothing at right angles to both. The edge's offset is partly in a direction with less splitting, and parts the levels only as 0.056 Å⁻¹ would at the largest α. The spins keep mostly to one axis, along [1 0 0]. Their component along it makes up 91% of their squared length, with each direction of k weighted by its splitting squared. But the spin–orbit field that splits the branches keeps less to one axis than the spins do, since they follow it more fully along some axes than along others. The field's share, which is the largest α² over the sum of α² along α's three principal axes, is 80%, and counts as the overall share. Rashba's pattern makes up 22% of the spins' squared length, with the same weights."]}, "run_times": {"this_property": ["r²SCAN single point (18 atoms, 24 k-points): 18 s on 4 vCPUs (AMD EPYC).", "r²SCAN single point (18 atoms, 120 k-points): 13 s on 16 vCPUs (AMD EPYC).", "r²SCAN single point with band energies, 3 runs (18 atoms, 24 k-points): from 15 s (bands at 40 k-points) to 21 s (bands at 49 k-points) on 16 vCPUs (AMD EPYC), summing to 52 s.", "r²SCAN single point with band energies (18 atoms, 24 k-points, bands at 17 k-points): 36 s on 4 vCPUs (AMD EPYC).", "r²SCAN+SOC single point with band energies (18 atoms, 24 k-points, with a search for the band edges over many further k-points): 79 s on 16 vCPUs (AMD EPYC).", "Together these used 42 vCPU-minutes."]}}